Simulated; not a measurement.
{"formula": "YNi4Cd", "space_group": "F-43m", "property": "Bader charges", "method": {"name": "r²SCAN, with Bader's analysis of the density", "program": "our DFT code", "known_error": "In our tests on over 100 crystals, our DFT code's and VASP's mean charges of an element differed by 0.01 e in the median, and by about 0.3 e at most, in perchlorates, where our DFT code's match a calculation with all the electrons."}, "notes": ["A Bader charge is not an oxidation state: in a salt it's usually smaller, and in an alloy it also counts how the atoms share the space.", "Our own script averages the atoms' charges, and gives any maximum of the density on a bond between two like atoms of a non-metal or metalloid to those atoms.", "Electrons between the atoms, as in an electride, count as an atom's unless the density has a maximum there."], "caution": "The crystal's structure or ground state is in some doubt; see the notes after the results.", "values": {"mean_charges_e": {"Y": 1.62, "Ni": -0.42, "Cd": 0.07}, "mean_basin_volumes_Å3": {"Y": 13.5, "Ni": 13.5, "Cd": 17.1}}, "structure": {"cell": {"a": 6.97}, "sites": [["Y", "4a", 0, 0, 0], ["Ni", "16e", 0.6238, 0.6238, 0.6238], ["Cd", "4c", 0.25, 0.25, 0.25]], "relaxed_in": "r²SCAN", "starting_structure": "a calculated one from the Open Quantum Materials Database"}, "ground_state": {"method": "r²SCAN", "program": "our DFT code", "energy_above_hull_meV_per_atom": 0, "magnetic_order": "ferromagnetic", "kind_of_order_is_decided_in_this_method": false}, "notes_on_the_results": {"notes": ["The remaining notes are on the crystal's structure and ground state.", "The magnetic order is undecided, since the lowest states are too close to rank with confidence. DFT often gives a metal weak moments that the real one lacks, so this one's may not be real."]}, "run_times": {"this_property": ["Our DFT code, r²SCAN single point with Bader charges (6 atoms, 1,024 k-points, spin-polarised): 50 s on 4 vCPUs (AMD EPYC)."]}}